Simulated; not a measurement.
{"formula": "Nb2RuAu", "space_group": "P4/mmm", "property": "plasma frequency and Fermi velocity", "method": {"name": "r²SCAN", "program": "The DFT code and BoltzTraP2 26.3.1", "known_error": "In our tests on 28 metals, its plasma frequencies missed the measured ones by 13% in the median and were mostly too high, most of all in the magnets Fe and FeSn, at 1.7 and 2.6 times the measured."}, "notes": ["BoltzTraP2 interpolated the bands from 276 irreducible k-points. The sums over the Fermi surface are at 300 K, without spin–orbit coupling. The plasma frequency is Drude's, unscreened. All electrons are taken to have one mean free path λ, which isn't calculated. Correlations that make electrons heavier are left out."], "structure": {"cell": {"a": 2.913, "c": 7.842}, "sites": [["Nb", "2g", 0, 0, 0.2271], ["Ru", "1c", 0.5, 0.5, 0], ["Au", "1d", 0.5, 0.5, 0.5]], "relaxed_in": "r²SCAN", "starting_structure": "a calculated one from the Alexandria database"}, "values": {"plasma_frequency_eV": 5.61, "rms_fermi_velocity_1e5_m_per_s": 4.79, "resistivity_times_mean_free_path_1e-16_ohm_m2": 8.26, "lowest_plasma_frequency_eV": 4.13, "highest_plasma_frequency_eV": 6.22, "resistivity_times_mean_free_path_along_best_axis_1e-16_ohm_m2": 6.67, "resistivity_times_mean_free_path_along_worst_axis_1e-16_ohm_m2": 15.7}, "ground_state": {"method": "r²SCAN", "program": "dft", "energy_above_hull_meV_per_atom": 69, "magnetic_order": "none"}, "notes_on_the_results": {"notes": ["The plasma frequency is 6.22 eV in the ab plane and 4.13 along c, with a root mean square of 5.61. On their own k-mesh, these sums have 0.87 states per eV and atom at the Fermi level.", "The resistivity times λ is 6.67 × 10⁻¹⁶ Ω m² in the ab plane and 15.7 along c, with a harmonic mean of 8.26."]}, "run_times": {"this_property": ["r²SCAN single point with band energies, 3 runs (4 atoms, 726 k-points): from 9 s (bands at 276 k-points) to 17 s (bands at 320 k-points) on 4 vCPUs (Intel Xeon), summing to 37 s.", "BoltzTraP2, band interpolation and Boltzmann transport, 2 runs (4 atoms, 5 bands): 9 s (115 irreducible k-points) and 9 s (276 irreducible k-points) on 4 vCPUs (AMD EPYC).", "Together these used 3.7 vCPU-minutes."]}}